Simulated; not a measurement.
{"formula": "LiYbAlCl6", "space_group": "P-31c", "property": "electric field gradients and quadrupole couplings", "method": {"name": "r²SCAN", "program": "dft", "known_error": "In our tests on 74 crystals, 83 quadrupole couplings of various elements lay typically 10% from the measured ones, and within 25% four times in five, though small ones can be far off."}, "notes": ["The gradients are for atoms at rest. Vzz is the tensor's principal value of largest size. A coupling is the size of eQVzz/h, for the isotope's tabulated quadrupole moment Q (Stone, IAEA, INDC(NDS)-0833, 2021).", "Spin–orbit coupling is left out, which can move the gradients at and beside Yb. In our tests it moved some heavy elements' by next to nothing, and Bi's in Bi₂Se₃ by over half.", "The remaining notes are on the crystal's structure and ground state.", "r²SCAN binds trivalent Yb too weakly, by about 0.6 eV for each Yb atom beyond its usual error, and divalent YbCl₂ by 0.4, in our tests against measurement.", "r²SCAN puts ytterbium's filled 4f states too high, so the real gap may be much wider than r²SCAN's.", "With spin–orbit coupling a gap in r²SCAN is usually too narrow, so it needn't be nearer the real one than the gap without."], "values": {"sites": {"Li": {"Vzz_1e21_V_per_m2": 0.008, "asymmetry": 0.0, "isotope": "7Li", "quadrupole_coupling_size_MHz": 0.0074, "highest_NQR_line_MHz": 0.0037}, "Yb": {"Vzz_1e21_V_per_m2": -3.14, "asymmetry": 0.0}, "Al": {"Vzz_1e21_V_per_m2": -0.009, "asymmetry": 0.0, "isotope": "27Al", "quadrupole_coupling_size_MHz": 0.032, "highest_NQR_line_MHz": 0.01}, "Cl": {"Vzz_1e21_V_per_m2": 11.0, "asymmetry": 0.55, "Vzz_axis": "towards a neighbouring Al", "isotope": "35Cl", "quadrupole_coupling_size_MHz": 21.7, "highest_NQR_line_MHz": 11.4}}}, "structure": {"cell": {"a": 6.287, "c": 11.758}, "sites": [["Li", "2c", "1/3", "2/3", 0.25], ["Yb", "2b", 0, 0, 0], ["Al", "2d", "2/3", "1/3", 0.25], ["Cl", "12i", 0.0227, 0.3684, 0.6358]], "relaxed_in": "r²SCAN", "starting_structure": "a calculated one from the Open Quantum Materials Database"}, "ground_state": {"method": "r²SCAN", "program": "dft", "energy_above_hull_meV_per_atom": 58, "magnetic_order": "none"}, "notes_on_the_results": {"notes": ["By Löwdin's projections, Cl's p orbital along the axis of Vzz holds 1.70 electrons, and the two across it 1.89 each on average. These counts move charge from anions to cations, so they compare only between sites with like neighbours, and to about 0.03 electron. In our tests an imbalance of under 0.2 electron followed the gradient poorly."]}, "run_times": {"this_property": ["r²SCAN single point with electric field gradients (18 atoms, 144 k-points): 33 s on 4 vCPUs (Intel Xeon).", "r²SCAN single point (18 atoms, 144 k-points): 40 s on 4 vCPUs (Intel Xeon).", "Together these used 4.9 vCPU-minutes."]}}